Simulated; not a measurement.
{"material": "amorphous Pb₅₀Te₅₀ oxide", "nominal_atomic_percent": {"O": 60.0, "Pb": 20.0, "Te": 20.0}, "how_its_cells_were_made": "The learned potential PET-MAD-S 1.6 cooled 6 melts of about 100 atoms (starting temperature 3300 to 3900 K) at 73 to 86 K/ps, with its pressure corrected to DFT's, to 45% of their starting temperature, and then to 300 K in a few ps. VASP, in r²SCAN+rVV10 without spin, then relaxed each glass's atoms and volume at 0 K. Springs kept the hot anions from pairing. So fast a quench leaves more disorder than a real glass has, and the composition may really crystallise or unmix.", "cell": "Number 5 of 6. One cell's values scatter about the glass's.", "atoms_in_the_cell": {"O": 60, "Pb": 20, "Te": 20}, "structure": {"method": "A learned potential's quench, last relaxed in r²SCAN+rVV10 by our DFT code.", "cubic_cell_side_angstrom": 12.164, "positions_angstrom": {"O": [[7.88, 4.52, 2.81], [6.32, 10.36, 8.84], [9.18, 6.07, 7.81], [6.21, 10.46, 4.67], [6.67, 0.84, 7.77], [10.85, 4.04, 11.11], [8.0, 6.26, 5.39], [4.76, 7.83, 5.23], [2.03, 9.76, 2.0], [10.93, 6.61, 5.74], [10.77, 11.43, 11.16], [0.51, 12.1, 3.42], [8.39, 11.95, 9.86], [4.17, 0.02, 8.85], [9.2, 1.7, 11.68], [4.57, 7.63, 7.98], [11.63, 3.48, 8.41], [9.47, 8.73, 1.69], [3.1, 4.44, 11.17], [11.32, 9.47, 6.9], [11.44, 5.37, 3.01], [0.93, 5.07, 6.9], [11.08, 9.6, 4.06], [2.16, 2.84, 8.36], [0.74, 2.32, 10.85], [1.91, 7.27, 9.97], [7.93, 0.69, 5.13], [1.84, 11.89, 11.41], [2.84, 3.02, 5.71], [10.62, 0.21, 5.63], [12.02, 1.58, 1.33], [7.31, 10.98, 1.99], [11.85, 7.7, 2.05], [4.49, 11.14, 1.61], [6.39, 3.4, 4.8], [8.63, 10.95, 6.95], [5.33, 2.7, 11.51], [4.51, 10.45, 6.65], [9.15, 3.39, 5.21], [1.34, 0.39, 8.86], [1.27, 8.68, 5.36], [5.08, 5.35, 6.25], [11.29, 7.61, 9.97], [7.76, 4.29, 11.73], [6.96, 9.97, 11.58], [4.36, 8.23, 2.35], [9.95, 0.05, 2.46], [8.17, 8.43, 9.27], [0.74, 8.94, 11.83], [3.24, 5.21, 8.28], [2.65, 0.09, 6.4], [9.83, 6.1, 0.8], [7.22, 7.33, 11.51], [8.94, 3.44, 9.24], [1.23, 3.29, 3.45], [6.3, 4.46, 9.34], [5.84, 1.07, 2.95], [3.69, 4.64, 3.45], [2.27, 7.0, 1.05], [3.04, 2.59, 1.01]], "Pb": [[0.46, 7.51, 7.26], [11.52, 9.96, 1.69], [4.05, 6.36, 10.04], [5.85, 5.65, 3.94], [7.76, 4.35, 7.06], [9.16, 6.29, 10.44], [9.45, 3.83, 1.0], [4.02, 9.75, 4.09], [0.46, 10.51, 10.17], [9.68, 10.05, 8.75], [5.61, 0.4, 5.3], [6.38, 9.19, 6.58], [11.42, 4.32, 5.04], [7.2, 8.61, 1.37], [0.74, 3.56, 0.7], [2.24, 12.15, 1.61], [8.64, 10.76, 3.88], [4.41, 3.36, 7.41], [1.34, 6.62, 3.2], [1.03, 1.63, 6.68]], "Te": [[10.64, 2.67, 9.85], [9.08, 12.01, 11.69], [10.16, 6.94, 2.46], [3.82, 6.75, 6.53], [6.58, 8.65, 10.28], [7.13, 3.16, 10.39], [3.02, 2.94, 3.82], [11.33, 1.19, 3.06], [4.25, 3.87, 0.35], [9.09, 0.59, 6.63], [1.29, 4.51, 8.64], [0.49, 7.17, 11.21], [3.16, 8.66, 0.96], [9.25, 7.24, 6.35], [0.07, 10.19, 5.38], [6.27, 12.15, 9.36], [2.2, 1.29, 10.29], [7.92, 2.92, 3.82], [3.13, 11.05, 7.74], [6.01, 0.04, 1.42]]}}, "density": {"method": "The volume that VASP's r²SCAN+rVV10 gave after the learned potential's quench.", "known_error": "It was 4% from the measured density (root mean square) in 45 oxide glasses and dense films.", "g_per_cm3": 7.06}, "thermal_conductivity": {"method": "Calculated by the harmonic theory of Allen and Feldman, in r²SCAN+rVV10 without spin, by our plane-wave PAW DFT code. That relaxed the cell's atoms again at its volume, to 0.003 eV/Å, and found its force constants by perturbation theory, at 500 eV and Γ. They were interpolated to 4×4×4 wavevectors, with the long-ranged forces of the Born charges. A mode's diffusivity sums its couplings to the others by the heat flux, and we gave that sum's delta function a Gaussian's standard deviation of 0.66 meV, which is four spacings of the lower half of the modes. The modes have Bose–Einstein statistics, and the structure is frozen at every temperature. Anharmonicity, the long free paths of sound waves, any electrons' heat and a film's interfaces are left out.", "known_error": "It usually reads low, and it failed its check on films. For about 55 bulk oxide glasses at room temperature, it gave a median 0.8 of the measured value, and 0.65 to 1.1 for eight in ten. About a quarter of those were measured as diffusivities, which we multiplied by our own heat capacities. For 19 oxide and nitride films the median was 0.8 too, but that range was 0.5 to 1.6, and it predicted the changes between one laboratory's films no better than assuming none. In–Zn and In–Ga–Zn oxides read 0.45 to 0.75, and no oxide of Hf or Zr could be checked. Other temperatures are nearly unchecked, and the cold values can be much lower still, as Si₃N₄'s was at 100 K.", "at_300_k_w_per_m_k": 0.376, "along_x_y_and_z_at_300_k_w_per_m_k": [0.426, 0.337, 0.366], "by_temperature_w_per_m_k": {"100 K": 0.244, "150 K": 0.298, "200 K": 0.334, "250 K": 0.359, "300 K": 0.376, "400 K": 0.399, "500 K": 0.411, "600 K": 0.419}}, "dielectric_response": {"method": "Perturbation theory in r²SCAN+rVV10 by our DFT code, on a shifted 2×2×2 mesh, with the ions' part from the harmonic modes at Γ. One soft mode can dominate that part in a cell.", "known_error": "These weren't themselves checked against measurements. In 356 oxide cells both constants were a median 2% above those of a method in VASP, whose static constant erred by about 25% against measured oxides. That one was 1.6 to 1.8 times too high for five of nine films with much La or Zr, and only 0.4 to 0.6 of the four highest measured constants, those of Nb₂O₅, SrTa₂O₆, LaLuO₃ and a bismuth borate.", "electronic_dielectric_constant": 4.73, "static_dielectric_constant": 21.9, "mean_born_charges_e": {"O": -2.25, "Pb": 3.2, "Te": 3.56}}, "run_times": ["r²SCAN+rVV10 relaxation, perturbation theory with a field and Allen–Feldman sums in our DFT code (100 atoms): 889 s on 16 vCPUs (AMD EPYC)."]}